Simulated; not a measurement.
{"formula": "Ca4MgSi2N6", "space_group": "Fddd", "property": "point defect", "of": {"defect": "Ca on Mg's site"}, "method": {"name": "r²SCAN supercell at one k-point, searched from several starting structures in PBEsol, relaxed in VASP, given its energies by single points in our DFT code, corrected for its size, and set against HSE06's band edges", "program": "VASP 6.6.1 for the supercells' structures, with our DFT code for their energies, our DFT code for the band edges and the permittivity, and pydefect 0.10.1 for the correction", "known_error": "This sort of defect wasn't checked systematically, but donors' levels deeper than 0.1 eV were 0.4 eV from measured ones on average, and anion vacancies' 0.6 eV; formation energies were 0.5 eV off for Schottky and Frenkel pairs, nearly all in halides, and a like calculation of neutral oxygen vacancies was 0.8 eV off. All those tests but the oxygen vacancies' had VASP's energies for the supercells, and not our DFT code's. The cells weren't relaxed again in our DFT code, which would usually change the energies only slightly."}, "notes": ["Charges from +2 to −4 were calculated, in a supercell of 78 atoms whose images lie 9.6 Å apart. There, at one mean-value k-point, away from Γ, VASP relaxed 20 defect structures with PBEsol, and then, with r²SCAN, the best at each charge that the defect held. A relaxation stops, often at its first step in the second functional, once it is predicted to gain under 4 meV more in the first or 8 meV in the second, and that gain is counted. One that runs out of steps may have up to 50 meV left. The size correction (after Kumagai and Oba) uses a static permittivity of 13 to 35 by axis.", "N₂ is taken as no richer than at 1000 K and 1 bar, and all else is at 0 K.", "The remaining notes are on the crystal's structure and ground state.", "The gap in r²SCAN is typically 20 to 30% too narrow, by our tests."], "caution": "Some of these results are doubtful; see the notes after them.", "values": {"host_band_gap_eV": 3.65, "stable_charges": [0], "transition_levels": [], "formation_energy_with_fermi_level_at_valence_band_top_eV": {"0": 0.39, "-1": 4.12, "-2": 8.03, "-3": 12.27}, "formation_energy_with_fermi_level_in_mid_gap_eV": 0.39, "growth_for_these_energies": {"favours_the_defect": "most", "chemical_potentials_from_elements_at_0_K_eV": {"Ca": -0.3, "Mg": -0.06}, "in_equilibrium_with": ["solid Ca₅Si₂N₆ from the Materials Project"]}, "opposite_growth": {"chemical_potentials_from_elements_at_0_K_eV": {"Ca": -1.33, "Mg": -0.98}, "in_equilibrium_with": ["solid CaSiN₂ from our own calculations", "solid CaMg₃SiN₄ from the Materials Project"], "adds_to_formation_energy_eV": 0.11}}, "structure": {"origin_choice": 2, "cell": {"a": 7.559, "b": 9.624, "c": 19.273}, "sites": [["Ca", "16g", 0.125, 0.125, 0.2876], ["Ca", "16g", 0.125, 0.125, 0.4729], ["Mg", "8a", 0.125, 0.125, 0.125], ["Si", "16e", 0.4682, 0.125, 0.125], ["N", "16f", 0.125, 0.4852, 0.125], ["N", "32h", 0.0884, 0.371, 0.4481]], "relaxed_in": "r²SCAN", "starting_structure": "a guess, made by putting other elements into another crystal's structure, and relaxing or resizing it with learned potentials"}, "ground_state": {"method": "r²SCAN", "program": "our DFT code", "energy_above_hull_meV_per_atom": 0, "magnetic_order": "none"}, "notes_on_the_results": {"notes": ["Aligned by the mean electrostatic potential, HSE06's valence-band top lies 0.52 eV below r²SCAN's, and its conduction-band bottom 0.07 eV above r²SCAN's, whose gap is 3.05 eV with the supercell's settings. Unless it is said below, a deep level stays put while those edges move, so its depth changes by that edge's shift.", "The formation energies and levels are from single points in our DFT code with r²SCAN, at the same k-point, on the structures that VASP relaxed: the perfect cell's and the defect's at charges of 0, −1, −2, −3 and −4, and also as the trapped hole distorts it. The elements' energies are our DFT code's too, as the chemical potentials are. The structures, the spins, the orbitals that decide which states count and the relaxation that follows a capture are VASP's. So are r²SCAN's own gap and band edges above, and the energy by which the perfect crystal traps a carrier, which therefore compares only roughly with the energies here.", "No negative state was found to be stable in the gap (though the crossing (0/−1) lies only 0.08 eV inside the conduction band).", "At a charge of 0, it has 5 N at 2.35 to 2.74 Å and 2 Si at 2.74 Å, where Mg had 4 N at 2.14 Å and 2 Si at 2.59 Å, and lies 0.6 Å off the site. At a charge of +1 the defect has the localised hole. 37% of its orbital is on one N, with 37% in all on three more N nearby. The first N's 2 bonds to Si, of 1.80 Å, lengthen by 0.01 Å, and its 4 bonds to Ca, of 2.70 to 2.97 Å, lengthen by between 0.04 and 0.14 Å.", "The following capture's numbers are only for information, and aren't settled, since the energy of one of its two charges isn't. At a charge of +1 the defect can capture an electron from the conduction-band bottom, which frees 3.36 eV. The atoms then move, by 1.5 amu^½ Å in mass-weighted distance, and give 0.59 eV to phonons, so the emission peaks at 2.78 eV. Of that relaxation, 0.29 eV is the correction for the cell's size, mostly for the ions' polarisation beyond it. The motion and its forces are only those within the cell. By the forces that set off that motion, the phonons' mean energy is 64 meV, and so the Huang–Rhys factor is 9.2. That makes the band 0.46 eV wide at half its height in the cold, and 0.50 eV at 300 K. The two states' parabolas cross 3.3 eV up, which is the classical barrier to capture without light. Any error in HSE06's gap passes into these energies.", "A hole traps itself beside it by 0.28 eV, and in the perfect crystal by perhaps 0.16 eV, both by VASP, so the defect hardly binds it, and the energy and levels at a charge of +1 aren't counted.", "These numbers aren't settled, and are only for information. With the Fermi level at the valence-band top, the formation energy came out at 0.11 eV at a charge of +1. A localised carrier's energy is from an orbital of the distorted cell without it, and moves with its band edge from r²SCAN to HSE06. Counted from the valence-band top, the runs put the level (+1/0) at 0.28 eV.", "With the Fermi level at the valence-band top, the formation energy is 16.94 eV at a charge of −4. By these runs that charge is never stable, and in a larger cell the defect may not keep it.", "At a charge of −3, where it isn't stable, the last carriers may be the band's own, which only so small a cell holds near the defect. An electron that might trap itself beside it wasn't sought. Only the nearest neighbours are listed, so longer bonds may be left out. HSE06 often makes so wide a gap too narrow, by a few tenths of an eV or, in the widest, by over 2 eV, so levels may lie further from one edge or both than is given, and one just inside the true gap may be missed. The edges' error also passes into the formation energies of charged states, and of those with a shallow or localised carrier."]}, "run_times": {"this_property": ["Our DFT code, r²SCAN single point (26 atoms, 32 k-points): 11 s on 4 vCPUs (AMD EPYC).", "Our DFT code, HSE06 single point with band energies (26 atoms, 3×3×3 k-mesh, bands at 4 k-points): 97 s on 16 vCPUs (AMD EPYC).", "Our DFT code, r²SCAN single point with band energies (26 atoms, 63 k-points, bands at 4 k-points): 18 s on 4 vCPUs (AMD EPYC).", "Our DFT code, r²SCAN DFPT Γ-point phonons, permittivity and Born charges with their ground state (26 atoms, 32 k-points, further k-points of its own for the field's response): 43 s on 16 vCPUs (AMD EPYC).", "pydefect, finite-size charge corrections, 27 runs: 2 to 9 s each on 4 vCPUs (AMD EPYC), summing to 89 s.", "Our DFT code, r²SCAN single point, 7 runs (78 atoms, 1 k-point): from 20 s to 63 s (spin-polarised, charged cell) on 4 vCPUs (Intel Xeon), summing to 4.7 min.", "Our DFT code, r²SCAN single point with band energies (26 atoms, 63 k-points, bands at 13 k-points): 48 s on 4 vCPUs (Intel Xeon).", "Its runs, timed or not, include those on the perfect crystal, and any on an element, but not those behind its hull of competing phases."]}}